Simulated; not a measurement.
{"step": "CCCC* → CCC* + C*", "face": "IrAl(110)", "about": "Part of a survey of atoms and small clusters of C, B, Si and P, some with N or O, which a precursor or co-reactant might leave in the thermal atomic layer deposition of IrAl on itself. The slab was cut from the crystal at rev-vdW-DF2's lattice (a = 3.006 Å), and is 6.5 Å thick, with its lowest 50% of atoms held and Al and Ir outermost. In rev-vdW-DF2 it had the lowest surface energy, by only 1 to 3%, of 8 endings of 5 low-index faces that aren't polar, each in its smallest cell, at chemical potentials midway between those of the film's equilibria with its two neighbouring solids. In rev-vdW-DF2's tests of this slab with Cl, CO and an adatom, a finer k-mesh than the energies' moved an energy of adsorption by up to 0.04 eV (2.2%), a wider cell (where the site was the same) by 0.02 eV (1.0%), and more held layers by 0.08 eV (4.1%), where the percentages are of those energies' mean size.", "method": "Plane-wave PAW DFT in our DFT code. rev-vdW-DF2 made the structures and vibrations, from starts that learned potentials proposed, and r²SCAN+rVV10, optB88-vdW and RPBE are single points on those structures. optB88-vdW is close kin to rev-vdW-DF2, so their agreement shows little, and RPBE has no dispersion, so it binds large fragments too weakly. A star marks what is adsorbed. Each fragment is alone in its cell on a clean face, where a film that grows is crowded and rough. Energies are electronic, with no zero-point energy unless they say so. The slab is Al32Ir32, with its lowest 32 atoms held, in a cell of 1.02 nm² by 22.5 Å, with a dipole correction. Its k-mesh is 2×2 shifted for structures and 3×3 for energies, which are extrapolated from a Gaussian smearing of 0.2 eV. Each energy had a search for lower electronic states. rev-vdW-DF2's also tested for a magnet, and the other methods have spin only where it found one. Wavenumbers are with the slab held still, so by the reduced mass the stretch of a bond to one of its atoms is too low, by up to about half where that atom is much the lighter. Reactants and products are each at their lowest found, and apart, from runs that aren't among those timed here. Atoms count as bonded within 1.22 times the sum of their covalent radii plus 0.1 Å, and hollows of different stacking aren't told apart.", "search": "The learned potential PET-MAD began 18 scans and 40 guesses with the bonds half made, and refined the lowest, which it also tried at 24 other places. Another learned potential climbed from 32 copies of the lowest tops. DFT tried 3 of the lowest paths, and a lower one may exist. Moves between sites and conformers are taken to be faster than the step. One calculator jumped between all these structures, which is the likely cause of any warning on its trajectory's energy.", "known_errors": ["Against 15 barriers of small molecules on Ru, Rh, Ir and NiAl, derived from measurements (three are those of functionals that match molecular beams, one of them RPBE), the mean absolute error was 0.41 eV (46% of the mean size) in rev-vdW-DF2, 0.50 (55%) in r²SCAN+rVV10, 0.35 (39%) in optB88-vdW and 0.16 (18%) in RPBE. On average rev-vdW-DF2 put the 7 from the gas 0.56 eV (77%) too low, the 5 splittings on the surface 0.29 eV (31%) too low and the 3 recombinations 0.28 eV (22%) too high. In rev-vdW-DF2, 29 differences between them of over 0.2 eV (0.87 on average) were 58% off, and 86% had the right sign. So rev-vdW-DF2 missed our pass mark (0.2 eV and 25%, with differences under 50% off and 85% right in sign). RPBE met it. Trends between faces are barely tested. No measured case had a halogen, a precursor or a large ligand, or was on Mo or a silicide.", "No measured case had B, Si, P, a bare cluster or a C–C scission, and the error in an energy of formation grows with each atom.", "A random 162 steps were searched again on PET-MAD alone, about three times as hard and from another seed. In rev-vdW-DF2 its top was over 0.1 eV lower (about 14% of a typical barrier) in 24, and that much higher in 11. Only 10 of the lower ones were converged saddles that lead to the products, and those were at most 0.5 eV lower.", "As a test of the program alone, VASP made r²SCAN+rVV10 single points on the same structures for 1099 steps of smaller fragments without spin. Its barriers differed from our DFT code's by a mean 0.004 eV (0.6% of their mean size), and by at most 0.03."], "outcome": "The top is a saddle that was converged on DFT's forces, with a negative curvature along its mode. DFT relaxations from its two sides gave the structures before and after it. Those could stop at 0.05 eV/Å, so either may be a shelf and no true minimum.", "top_above_the_reactants_eV": {"rev-vdW-DF2": 2.41, "r²SCAN+rVV10": 2.54, "optB88-vdW": 2.35, "RPBE": 2.39, "range": "0.19 eV, 8% of their mean size (0.19 eV without RPBE)"}, "reaction_energy_eV": {"rev-vdW-DF2": 0.9, "r²SCAN+rVV10": 0.93, "optB88-vdW": 0.82, "RPBE": 0.88, "range": "0.11 eV, 12% of their mean size (0.11 eV without RPBE)", "signs": "agree"}, "rates": {"about": "By transition-state theory, at kT/h over the highest in free energy of the top and the two sides, with no tunnelling, diffusion or count of equivalent paths. Where two fragments meet, a constant is per site, and is to be multiplied by both coverages. The adsorbate's atoms vibrate harmonically on a rigid slab, with imaginary modes and those under 50 cm⁻¹ raised to that, which understates the entropy of what is loosely bound.", "°C": [200, 300, 400], "forward": {"rev-vdW-DF2_zero_point_change_to_the_top_eV": -0.07, "rev-vdW-DF2_prefactor_over_the_top_at_300_°C_per_s": "8.5e+12", "log10_rate_constant_per_s": {"rev-vdW-DF2": [-12.0, -7.6, -4.5], "r²SCAN+rVV10": [-13.5, -8.8, -5.5], "optB88-vdW": [-11.4, -7.1, -4.1], "RPBE": [-11.9, -7.5, -4.4], "range": [2.1, 1.7, 1.4], "range_without_RPBE": [2.1, 1.7, 1.4]}}, "backward": {"rev-vdW-DF2_zero_point_change_to_the_top_eV": -0.05, "rev-vdW-DF2_prefactor_over_the_top_at_300_°C_per_s": "4.5e+12", "log10_rate_constant_per_s": {"rev-vdW-DF2": [-2.9, -0.1, 1.8], "r²SCAN+rVV10": [-4.0, -1.0, 1.0], "optB88-vdW": [-3.1, -0.3, 1.7], "RPBE": [-3.0, -0.2, 1.7], "range": [1.1, 0.9, 0.8], "range_without_RPBE": [1.1, 0.9, 0.8]}}}, "in_rev-vdW-DF2": {"apart": {"CCCC*": "C to 1 Al and 2 Ir (×2); C to 1 Al and 1 Ir (×2)", "C*": "C to 2 Al and 2 Ir", "CCC*": "C to 1 Ir (×2)"}, "along_the_path": {"before": {"eV_against_the_top_on_the_structures_mesh": -2.38, "parting_C3–C4_Å": 1.32, "bonded": "C to 1 Al and 2 Ir (×2); C to 1 Al and 1 Ir (×2)"}, "top": {"eV_against_the_top_on_the_structures_mesh": 0.0, "parting_C3–C4_Å": 2.11, "bonded": "C to 1 Al and 2 Ir (×2); C to 1 Al and 1 Ir; C to 1 Al"}, "after": {"eV_against_the_top_on_the_structures_mesh": -0.95, "parting_C3–C4_Å": 3.62, "bonded": "C to 1 Al and 2 Ir (×2); C to 1 Ir; C to 2 Al and 2 Ir"}}, "at_the_top": {"bonds_to_the_slab_Å": {"C1–Ir(s)": [1.98, 2.39], "C1–Al(s)": [2.1], "C2–Ir(s)": [2.28], "C2–Al(s)": [2.35], "C3–Al(s)": [2.0], "C4–Ir(s)": [1.93, 2.02], "C4–Al(s)": [2.1]}, "own_bonds_Å": {"C1–C2": 1.33, "C2–C3": 1.34}, "bader_charge_e": -2.03, "bader_charges_e": {"C1": -0.57, "C2": -0.45, "C3": -0.39, "C4": -0.62}, "work_function_eV": {"clean": 5.22, "with_it": 5.32}, "d_band_centre_of_the_bonded_atoms_when_clean_eV": -1.69, "largest_move_of_a_slab_atom_Å": 0.37, "wavenumbers_cm-1": "378i 177 271 321 368 397 433 451 508 582 1130 1613", "structure_Å": "C1 0.00 0.00 1.22; C2 0.34 1.24 1.57; C3 0.78 2.50 1.61; C4 -0.60 3.98 1.01; Al(s) -1.25 1.00 -0.14; Ir(s) -0.02 -1.48 -0.11; Ir(s) 1.75 0.86 -0.18; Al(s) 1.02 3.38 -0.18; Ir(s) -0.24 5.63 -0.09; Ir(s) -2.01 3.43 -0.18"}}, "run_times": ["a search for a fragment's poses with the learned potential PET-MAD (68 atoms): 250 s on 16 vCPUs (AMD EPYC).", "a search for a step's saddles with the learned potential PET-MAD (68 atoms): 208 s on 16 vCPUs (AMD EPYC).", "rev-vdW-DF2 search for a saddle and its ends in our DFT code, with the learned potential PET-MAD choosing the steps (68 atoms): 1,046 s on 16 vCPUs (Intel Xeon).", "rev-vdW-DF2 relaxation of a slab in our DFT code (64 atoms): 18 s on 16 vCPUs (AMD EPYC).", "rev-vdW-DF2 single point on a slab in our DFT code, with a search for lower electronic states, 3 runs (64 to 68 atoms): 18 to 241 s each on 16 vCPUs (AMD EPYC, Intel Xeon).", "r²SCAN+rVV10 single point on a slab in our DFT code, with a search for lower electronic states, 2 runs (64 to 68 atoms): 67 to 98 s each on 16 vCPUs (AMD EPYC).", "optB88-vdW single point on a slab in our DFT code, with a search for lower electronic states, 2 runs (64 to 68 atoms): 24 to 75 s each on 16 vCPUs (AMD EPYC, Intel Xeon).", "RPBE single point on a slab in our DFT code, with a search for lower electronic states, 2 runs (64 to 68 atoms): 18 to 26 s each on 16 vCPUs (AMD EPYC).", "searches for saddles and their ends with a learned potential, and not DFT (68 atoms): 14 s on one shared H100.", "rev-vdW-DF2 force constants of an adsorbate by finite differences in our DFT code (68 atoms): 225 s on 16 vCPUs (AMD EPYC)."]}